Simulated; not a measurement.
{"material": "amorphous Ho₀.₆Hf₀.₄O₁.₇ on GaN", "family": "amorphous insulators on GaN and silicon carbide", "design": {"channel": "GaN", "host": "Ho", "guest": "Hf", "share": 0.4, "nitrogen": 0}, "what": "one periodic stack of amorphous Ho₀.₆Hf₀.₄O₁.₇ and GaN(0001), with two interfaces", "formula": "Ga120Hf16Ho24H18N120O77", "method": "Quenched from the melt with the learned potential PET-MAD, and partly relaxed in r²SCAN (our DFT code) with the channel's inner planes held. The barriers use this stack's line-up, HSE06 edges for the channel, and dielectric-dependent PBE0 edges for the vibrating glass. The channel is two mirrored halves, whose backs are capped with hydrogen and face each other across a gap.", "check_against_measurements": {"summary": "Barriers for holes were compared with 18 photoemission values from three groups, mostly of simple oxides on GaN. A change of insulator within one group's values was 0.63 eV off, against 1.03 eV for predicting no change, but among the metal oxides alone it was hardly better than predicting no change. Barriers for electrons failed the same check (1.6 eV off, no better than no change), and oxynitrides, the interface's own dipole and the other properties are unchecked.", "properties": {"barrier for holes": {"bar": "missed, with an error in a change of 0.63 eV, where 0.5 was allowed and predicting no change gives 1.03", "least_change_taken_as_resolved": "0.65 eV"}}, "failed": {"barrier for electrons": "an error in a change of 1.63 eV, against a bar of 0.50 and 1.60 for predicting no change"}}, "known_limit": "Against 12 measured cases on GaN and SiC, ten of this method's conduction edges were within about 0.8 eV, as often high as low. MgO's was about 3 eV too low, and that of an oxide of Al and Ti 1.5 eV too high. So a change in the barrier for electrons between insulators was no better than predicting none. Where our DFT code holds a lanthanide's 4f shell in the core, it uses pslibrary's PAW files with an added f projector. That projector was set by agreement with VASP, so a repeat in VASP isn't wholly independent.", "caveats": ["The learned potential treated Ho as Y. DFT has Ho with its 4f shell in the core, so the edges leave out any 4f levels.", "By our own rule, a cell is partly crystallised if its cations' strongest Bragg peak is over half a perfect crystal's. Glassy ones have 0.15 to 0.4 of it, and some lie between.", "The hybrid's gaps of these glasses can miss those of real films by about 2 eV either way. Silica's is 9.9 eV against a measured 8.9 (Afanas'ev and Stesmans, 2000), and MgO's barriers on GaN are 2.3 eV for holes and 0.1 for electrons, against a measured 1.2 and 2.8 (Supardan and colleagues, 2019)."], "quench_ps": 13.8, "partly_crystallised": false, "strongest_bragg_peak_of_the_cations": 0.303, "barriers_ev": {"electrons": 1.946, "holes": 0.916}, "r2scan_gap_at_one_k_point_ev": 2.411, "largest_force_left_ev_angstrom": 0.16, "structure_from_learned_potential": {"lattice_angstrom": [[9.567, 5.524, 0.0], [-9.567, 5.524, 0.0], [0.0, 0.0, 45.363]], "sites_fractional": [["Ga", 0.9985, 0.5041, 0.6206], ["Ga", 0.1631, 0.8322, 0.6185], ["Ga", 0.0005, 0.0009, 0.6208], ["Ga", 0.1607, 0.3286, 0.6198], ["Ga", 0.3243, 0.6589, 0.6159], ["Ga", 0.3311, 0.1688, 0.6181], ["Ga", 0.492, 0.4983, 0.6182], ["Ga", 0.6616, 0.8324, 0.6197], ["Ga", 0.4958, 0.0021, 0.6172], ["Ga", 0.662, 0.3356, 0.6197], ["Ga", 0.8239, 0.6588, 0.6206], ["Ga", 0.831, 0.1681, 0.6103], ["N", 0.1615, 0.6671, 0.6036], ["N", 0.3287, 0.9999, 0.6039], ["N", 0.1611, 0.1639, 0.6044], ["N", 0.325, 0.4922, 0.6033], ["N", 0.4961, 0.8325, 0.6046], ["N", 0.4973, 0.3337, 0.604], ["N", 0.662, 0.6664, 0.6051], ["N", 0.8322, 0.9996, 0.6054], ["N", 0.6645, 0.1701, 0.604], ["N", 0.8297, 0.4982, 0.6051], ["N", 0.9915, 0.8296, 0.6061], ["N", 0.9977, 0.3369, 0.6046], ["Ga", 0.1657, 0.6671, 0.561], ["Ga", 0.332, 0.9998, 0.5612], ["Ga", 0.1659, 0.1663, 0.5616], ["Ga", 0.3327, 0.4985, 0.5609], ["Ga", 0.4998, 0.833, 0.5614], ["Ga", 0.4996, 0.3334, 0.5613], ["Ga", 0.6663, 0.6662, 0.5618], ["Ga", 0.8337, 0.9977, 0.5609], ["Ga", 0.6645, 0.1676, 0.5603], ["Ga", 0.8332, 0.5001, 0.562], ["Ga", 0.9986, 0.8325, 0.5622], ["Ga", 0.0026, 0.3366, 0.5608], ["N", 0.0, 0.5, 0.5471], ["N", 0.1667, 0.8333, 0.5471], ["N", 0.0, 0.0, 0.5471], ["N", 0.1667, 0.3333, 0.5471], ["N", 0.3333, 0.6667, 0.5471], ["N", 0.3333, 0.1667, 0.5471], ["N", 0.5, 0.5, 0.5471], ["N", 0.6667, 0.8333, 0.5471], ["N", 0.5, 0.0, 0.5471], ["N", 0.6667, 0.3333, 0.5471], ["N", 0.8333, 0.6667, 0.5471], ["N", 0.8333, 0.1667, 0.5471], ["Ga", 0.0, 0.5, 0.504], ["Ga", 0.1667, 0.8333, 0.504], ["Ga", 0.0, 0.0, 0.504], ["Ga", 0.1667, 0.3333, 0.504], ["Ga", 0.3333, 0.6667, 0.504], ["Ga", 0.3333, 0.1667, 0.504], ["Ga", 0.5, 0.5, 0.504], ["Ga", 0.6667, 0.8333, 0.504], ["Ga", 0.5, 0.0, 0.504], ["Ga", 0.6667, 0.3333, 0.504], ["Ga", 0.8333, 0.6667, 0.504], ["Ga", 0.8333, 0.1667, 0.504], ["N", 0.1667, 0.6667, 0.4899], ["N", 0.3333, 1.0, 0.4899], ["N", 0.1667, 0.1667, 0.4899], ["N", 0.3333, 0.5, 0.4899], ["N", 0.5, 0.8333, 0.4899], ["N", 0.5, 0.3333, 0.4899], ["N", 0.6667, 0.6667, 0.4899], ["N", 0.8333, 1.0, 0.4899], ["N", 0.6667, 0.1667, 0.4899], ["N", 0.8333, 0.5, 0.4899], ["N", 0.0, 0.8333, 0.4899], ["N", 1.0, 0.3333, 0.4899], ["Ga", 0.1667, 0.6667, 0.4468], ["Ga", 0.3333, 1.0, 0.4468], ["Ga", 0.1667, 0.1667, 0.4468], ["Ga", 0.3333, 0.5, 0.4468], ["Ga", 0.5, 0.8333, 0.4468], ["Ga", 0.5, 0.3333, 0.4468], ["Ga", 0.6667, 0.6667, 0.4468], ["Ga", 0.8333, 1.0, 0.4468], ["Ga", 0.6667, 0.1667, 0.4468], ["Ga", 0.8333, 0.5, 0.4468], ["Ga", 0.0, 0.8333, 0.4468], ["Ga", 1.0, 0.3333, 0.4468], ["N", 0.0, 0.5, 0.4326], ["N", 0.1667, 0.8333, 0.4326], ["N", 0.0, 0.0, 0.4326], ["N", 0.1667, 0.3333, 0.4326], ["N", 0.3333, 0.6667, 0.4326], ["N", 0.3333, 0.1667, 0.4326], ["N", 0.5, 0.5, 0.4326], ["N", 0.6667, 0.8333, 0.4326], ["N", 0.5, 0.0, 0.4326], ["N", 0.6667, 0.3333, 0.4326], ["N", 0.8333, 0.6667, 0.4326], ["N", 0.8333, 0.1667, 0.4326], ["Ga", 0.0, 0.5, 0.3895], ["Ga", 0.1667, 0.8333, 0.3895], ["Ga", 0.0, 0.0, 0.3895], ["Ga", 0.1667, 0.3333, 0.3895], ["Ga", 0.3333, 0.6667, 0.3895], ["Ga", 0.3333, 0.1667, 0.3895], ["Ga", 0.5, 0.5, 0.3895], ["Ga", 0.6667, 0.8333, 0.3895], ["Ga", 0.5, 0.0, 0.3895], ["Ga", 0.6667, 0.3333, 0.3895], ["Ga", 0.8333, 0.6667, 0.3895], ["Ga", 0.8333, 0.1667, 0.3895], ["N", 0.1667, 0.6667, 0.3754], ["N", 0.3333, 1.0, 0.3754], ["N", 0.1667, 0.1667, 0.3754], ["N", 0.3333, 0.5, 0.3754], ["N", 0.5, 0.8333, 0.3754], ["N", 0.5, 0.3333, 0.3754], ["N", 0.6667, 0.6667, 0.3754], ["N", 0.8333, 1.0, 0.3754], ["N", 0.6667, 0.1667, 0.3754], ["N", 0.8333, 0.5, 0.3754], ["N", 0.0, 0.8333, 0.3754], ["N", 1.0, 0.3333, 0.3754], ["H", 0.3333, 1.0, 0.3529], ["H", 0.1667, 0.1667, 0.3529], ["H", 0.3333, 0.5, 0.3529], ["H", 0.5, 0.8333, 0.3529], ["H", 0.6667, 0.6667, 0.3529], ["H", 0.6667, 0.1667, 0.3529], ["H", 0.8333, 0.5, 0.3529], ["H", 0.0, 0.8333, 0.3529], ["H", 1.0, 0.3333, 0.3529], ["Ga", 0.0007, 0.5016, 0.0008], ["Ga", 0.1724, 0.8514, 0.0005], ["Ga", 0.0031, 0.0035, 0.002], ["Ga", 0.1674, 0.3352, 0.0027], ["Ga", 0.3356, 0.669, 0.9988], ["Ga", 0.3381, 0.1792, 0.9981], ["Ga", 0.5072, 0.5056, 0.0015], ["Ga", 0.6683, 0.8343, 1.0], ["Ga", 0.5014, 0.0012, 0.9987], ["Ga", 0.6683, 0.3341, 0.9998], ["Ga", 0.8381, 0.667, 0.9993], ["Ga", 0.8346, 0.1691, 0.0018], ["N", 0.168, 0.6744, 0.0123], ["N", 0.3415, 0.0125, 0.0136], ["N", 0.169, 0.1694, 0.0152], ["N", 0.3367, 0.5042, 0.0143], ["N", 0.5017, 0.835, 0.0134], ["N", 0.5056, 0.3381, 0.0143], ["N", 0.6749, 0.6727, 0.0144], ["N", 0.8336, 0.0015, 0.0145], ["N", 0.6668, 0.1671, 0.0141], ["N", 0.8345, 0.5003, 0.0142], ["N", 0.9997, 0.8345, 0.0145], ["N", 0.0003, 0.3366, 0.0153], ["Ga", 0.1671, 0.668, 0.0565], ["Ga", 0.3351, 0.0025, 0.0568], ["Ga", 0.1677, 0.1669, 0.0577], ["Ga", 0.3342, 0.5011, 0.0573], ["Ga", 0.5003, 0.8337, 0.0568], ["Ga", 0.5004, 0.3332, 0.0571], ["Ga", 0.6684, 0.6678, 0.0573], ["Ga", 0.8332, 0.9998, 0.0575], ["Ga", 0.6662, 0.1666, 0.0572], ["Ga", 0.8332, 0.5, 0.0572], ["Ga", 0.9996, 0.8327, 0.0575], ["Ga", 0.9999, 0.3338, 0.058], ["N", 0.0, 0.5, 0.0714], ["N", 0.1667, 0.8333, 0.0714], ["N", 0.0, 0.0, 0.0714], ["N", 0.1667, 0.3333, 0.0714], ["N", 0.3333, 0.6667, 0.0714], ["N", 0.3333, 0.1667, 0.0714], ["N", 0.5, 0.5, 0.0714], ["N", 0.6667, 0.8333, 0.0714], ["N", 0.5, 0.0, 0.0714], ["N", 0.6667, 0.3333, 0.0714], ["N", 0.8333, 0.6667, 0.0714], ["N", 0.8333, 0.1667, 0.0714], ["Ga", 0.0, 0.5, 0.1145], ["Ga", 0.1667, 0.8333, 0.1145], ["Ga", 0.0, 0.0, 0.1145], ["Ga", 0.1667, 0.3333, 0.1145], ["Ga", 0.3333, 0.6667, 0.1145], ["Ga", 0.3333, 0.1667, 0.1145], ["Ga", 0.5, 0.5, 0.1145], ["Ga", 0.6667, 0.8333, 0.1145], ["Ga", 0.5, 0.0, 0.1145], ["Ga", 0.6667, 0.3333, 0.1145], ["Ga", 0.8333, 0.6667, 0.1145], ["Ga", 0.8333, 0.1667, 0.1145], ["N", 0.1667, 0.6667, 0.1286], ["N", 0.3333, 1.0, 0.1286], ["N", 0.1667, 0.1667, 0.1286], ["N", 0.3333, 0.5, 0.1286], ["N", 0.5, 0.8333, 0.1286], ["N", 0.5, 0.3333, 0.1286], ["N", 0.6667, 0.6667, 0.1286], ["N", 0.8333, 1.0, 0.1286], ["N", 0.6667, 0.1667, 0.1286], ["N", 0.8333, 0.5, 0.1286], ["N", 0.0, 0.8333, 0.1286], ["N", 1.0, 0.3333, 0.1286], ["Ga", 0.1667, 0.6667, 0.1718], ["Ga", 0.3333, 1.0, 0.1718], ["Ga", 0.1667, 0.1667, 0.1718], ["Ga", 0.3333, 0.5, 0.1718], ["Ga", 0.5, 0.8333, 0.1718], ["Ga", 0.5, 0.3333, 0.1718], ["Ga", 0.6667, 0.6667, 0.1718], ["Ga", 0.8333, 1.0, 0.1718], ["Ga", 0.6667, 0.1667, 0.1718], ["Ga", 0.8333, 0.5, 0.1718], ["Ga", 0.0, 0.8333, 0.1718], ["Ga", 1.0, 0.3333, 0.1718], ["N", 0.0, 0.5, 0.1859], ["N", 0.1667, 0.8333, 0.1859], ["N", 0.0, 0.0, 0.1859], ["N", 0.1667, 0.3333, 0.1859], ["N", 0.3333, 0.6667, 0.1859], ["N", 0.3333, 0.1667, 0.1859], ["N", 0.5, 0.5, 0.1859], ["N", 0.6667, 0.8333, 0.1859], ["N", 0.5, 0.0, 0.1859], ["N", 0.6667, 0.3333, 0.1859], ["N", 0.8333, 0.6667, 0.1859], ["N", 0.8333, 0.1667, 0.1859], ["Ga", 0.0, 0.5, 0.229], ["Ga", 0.1667, 0.8333, 0.229], ["Ga", 0.0, 0.0, 0.229], ["Ga", 0.1667, 0.3333, 0.229], ["Ga", 0.3333, 0.6667, 0.229], ["Ga", 0.3333, 0.1667, 0.229], ["Ga", 0.5, 0.5, 0.229], ["Ga", 0.6667, 0.8333, 0.229], ["Ga", 0.5, 0.0, 0.229], ["Ga", 0.6667, 0.3333, 0.229], ["Ga", 0.8333, 0.6667, 0.229], ["Ga", 0.8333, 0.1667, 0.229], ["N", 0.1667, 0.6667, 0.2431], ["N", 0.3333, 1.0, 0.2431], ["N", 0.1667, 0.1667, 0.2431], ["N", 0.3333, 0.5, 0.2431], ["N", 0.5, 0.8333, 0.2431], ["N", 0.5, 0.3333, 0.2431], ["N", 0.6667, 0.6667, 0.2431], ["N", 0.8333, 1.0, 0.2431], ["N", 0.6667, 0.1667, 0.2431], ["N", 0.8333, 0.5, 0.2431], ["N", 0.0, 0.8333, 0.2431], ["N", 1.0, 0.3333, 0.2431], ["H", 0.3333, 1.0, 0.2656], ["H", 0.1667, 0.1667, 0.2656], ["H", 0.3333, 0.5, 0.2656], ["H", 0.5, 0.8333, 0.2656], ["H", 0.6667, 0.6667, 0.2656], ["H", 0.6667, 0.1667, 0.2656], ["H", 0.8333, 0.5, 0.2656], ["H", 0.0, 0.8333, 0.2656], ["H", 1.0, 0.3333, 0.2656], ["Hf", 0.6063, 0.4694, 0.6857], ["Ho", 0.2873, 0.4785, 0.6883], ["Ho", 0.2278, 0.5184, 0.8038], ["O", 0.008, 0.5266, 0.6601], ["Hf", 0.8258, 0.484, 0.9299], ["O", 0.2374, 0.7388, 0.7083], ["Ho", 0.478, 0.4388, 0.8087], ["Ho", 0.7671, 0.9787, 0.8661], ["Hf", 0.5214, 0.6134, 0.7448], ["O", 0.4129, 0.2364, 0.7861], ["O", 0.0019, 0.0063, 0.9615], ["O", 0.0149, 0.4423, 0.8492], ["O", 0.0028, 0.9992, 0.6629], ["O", 0.9378, 0.5339, 0.724], ["O", 0.834, 0.3178, 0.9134], ["O", 0.8176, 0.1559, 0.7668], ["Ho", 0.6009, 0.1677, 0.6929], ["O", 0.1575, 0.4579, 0.9068], ["O", 0.2943, 0.772, 0.9028], ["O", 0.3303, 0.6797, 0.9583], ["O", 0.2893, 0.5596, 0.8562], ["O", 0.8562, 0.9604, 0.7245], ["O", 0.4751, 0.4882, 0.6587], ["O", 0.4297, 0.4272, 0.7149], ["Ho", 0.7792, 0.5369, 0.7519], ["O", 0.604, 0.3391, 0.7204], ["Ho", 0.097, 0.759, 0.8017], ["O", 0.0196, 0.8306, 0.709], ["Ho", 0.9659, 0.7861, 0.8694], ["O", 0.4925, 0.47, 0.8576], ["O", 0.9852, 0.1282, 0.8463], ["O", 0.6925, 0.6299, 0.7176], ["O", 0.1564, 0.3498, 0.9626], ["Ho", 0.4607, 0.8182, 0.6781], ["Ho", 0.349, 0.9525, 0.8691], ["O", 0.5108, 0.1462, 0.8998], ["Hf", 0.6437, 0.1583, 0.9309], ["O", 0.7008, 0.0248, 0.9125], ["Ho", 0.9944, 0.1759, 0.6951], ["O", 0.0101, 0.1683, 0.9127], ["O", 0.1826, 0.8933, 0.9606], ["Hf", 0.5089, 0.6594, 0.8617], ["O", 0.6118, 0.8133, 0.763], ["Hf", 0.0518, 0.6639, 0.6912], ["O", 0.3132, 0.6356, 0.6555], ["O", 0.7322, 0.7631, 0.8549], ["O", 0.7487, 0.372, 0.7828], ["Hf", 0.5067, 0.3099, 0.8742], ["O", 0.6809, 0.838, 0.958], ["O", 0.7995, 0.1759, 0.7092], ["Hf", 0.1462, 0.599, 0.8744], ["Hf", 0.1927, 0.0113, 0.6836], ["Hf", 0.0215, 0.9421, 0.7481], ["O", 0.3126, 0.2782, 0.8985], ["Hf", 0.5131, 0.8565, 0.801], ["O", 0.782, 0.2157, 0.8258], ["Ho", 0.1828, 0.0658, 0.9299], ["O", 0.1551, 0.8391, 0.6595], ["O", 0.3667, 0.4865, 0.7716], ["O", 0.8419, 0.1675, 0.9604], ["O", 0.0563, 0.3254, 0.7884], ["O", 0.9961, 0.4946, 0.9585], ["Hf", 0.9052, 0.1523, 0.8061], ["O", 0.6447, 0.3367, 0.6604], ["Ho", 0.3452, 0.4246, 0.9351], ["Ho", 0.7993, 0.7872, 0.8063], ["O", 0.3328, 0.2236, 0.9594], ["O", 0.2524, 0.3258, 0.8245], ["Ho", 0.5681, 0.1759, 0.8062], ["O", 0.4471, 0.6747, 0.7128], ["Ho", 0.1589, 0.7125, 0.9403], ["O", 0.9258, 0.7557, 0.7699], ["O", 0.5418, 0.0113, 0.7712], ["O", 0.3072, 0.7491, 0.7853], ["Ho", 0.1942, 0.1099, 0.8126], ["O", 0.1484, 0.1136, 0.7192], ["O", 0.5273, 0.5294, 0.9619], ["O", 0.107, 0.3645, 0.7194], ["O", 0.1583, 0.936, 0.8928], ["O", 0.6697, 0.4735, 0.9063], ["O", 0.0391, 0.9006, 0.8285], ["O", 0.8843, 0.6279, 0.8303], ["O", 0.1294, 0.3074, 0.6594], ["Ho", 0.6845, 0.6636, 0.9302], ["O", 0.3682, 0.1498, 0.8474], ["Ho", 0.3423, 0.8892, 0.7434], ["O", 0.4916, 0.626, 0.9084], ["Hf", 0.8523, 0.0034, 0.9366], ["O", 0.538, 0.848, 0.8737], ["O", 0.4684, 0.9704, 0.8283], ["Ho", 0.3742, 0.2377, 0.7383], ["O", 0.8408, 0.6392, 0.958], ["O", 0.5156, 0.0011, 0.9576], ["O", 0.5116, 0.0171, 0.657], ["O", 0.6834, 0.3231, 0.9588], ["O", 0.3592, 0.0614, 0.7122], ["Hf", 0.7029, 0.0039, 0.7405], ["Ho", 0.817, 0.814, 0.6862], ["O", 0.537, 0.9625, 0.7157], ["Ho", 0.9592, 0.3695, 0.7497], ["O", 0.9936, 0.6183, 0.903], ["Hf", 0.0076, 0.3304, 0.9345], ["O", 0.6469, 0.5891, 0.7799], ["O", 0.9832, 0.0284, 0.7839], ["O", 0.6661, 0.8437, 0.6605], ["O", 0.1706, 0.7555, 0.8486], ["O", 0.643, 0.352, 0.8403], ["O", 0.0227, 0.5409, 0.7913], ["O", 0.7273, 0.9469, 0.8161], ["O", 0.1995, 0.9627, 0.7689], ["Hf", 0.858, 0.4356, 0.8222], ["O", 0.7906, 0.631, 0.6619], ["Ho", 0.4908, 0.8172, 0.9246], ["Ho", 0.1632, 0.3107, 0.8683], ["O", 0.4874, 0.6692, 0.8172], ["O", 0.3155, 0.1618, 0.6581], ["O", 0.8457, 0.8677, 0.9063]]}, "structure_after_r2scan": {"lattice_angstrom": [[9.567, 5.524, 0.0], [-9.567, 5.524, 0.0], [0.0, 0.0, 45.363]], "sites_fractional": [["Ga", 0.9987, 0.5032, 0.6207], ["Ga", 0.1642, 0.8312, 0.6187], ["Ga", 0.0019, 0.9997, 0.6212], ["Ga", 0.1611, 0.3271, 0.6201], ["Ga", 0.3246, 0.6573, 0.6169], ["Ga", 0.3314, 0.167, 0.6182], ["Ga", 0.4928, 0.4968, 0.6183], ["Ga", 0.662, 0.8306, 0.6201], ["Ga", 0.496, 0.0001, 0.6179], ["Ga", 0.6623, 0.3338, 0.6197], ["Ga", 0.8246, 0.6578, 0.6205], ["Ga", 0.8313, 0.1669, 0.6111], ["N", 0.1626, 0.666, 0.6038], ["N", 0.3297, 0.9987, 0.604], ["N", 0.1618, 0.1629, 0.6044], ["N", 0.3257, 0.4915, 0.6036], ["N", 0.4964, 0.8307, 0.6049], ["N", 0.4977, 0.3324, 0.6041], ["N", 0.6625, 0.6652, 0.605], ["N", 0.8328, 0.9985, 0.6057], ["N", 0.6644, 0.1682, 0.6041], ["N", 0.83, 0.497, 0.605], ["N", 0.9927, 0.8288, 0.6061], ["N", 0.9982, 0.3357, 0.6048], ["Ga", 0.166, 0.667, 0.5614], ["Ga", 0.3323, 0.9996, 0.5614], ["Ga", 0.166, 0.1662, 0.5618], ["Ga", 0.3326, 0.4984, 0.5612], ["Ga", 0.4996, 0.8327, 0.5618], ["Ga", 0.4996, 0.3333, 0.5615], ["Ga", 0.6664, 0.6661, 0.562], ["Ga", 0.8337, 0.9976, 0.5613], ["Ga", 0.6647, 0.1675, 0.5606], ["Ga", 0.8332, 0.5, 0.5621], ["Ga", 0.9986, 0.8323, 0.5625], ["Ga", 0.0024, 0.3364, 0.5612], ["N", 0.0, 0.5, 0.5471], ["N", 0.1667, 0.8333, 0.5471], ["N", 0.0, 0.0, 0.5471], ["N", 0.1667, 0.3333, 0.5471], ["N", 0.3333, 0.6667, 0.5471], ["N", 0.3333, 0.1667, 0.5471], ["N", 0.5, 0.5, 0.5471], ["N", 0.6667, 0.8333, 0.5471], ["N", 0.5, 0.0, 0.5471], ["N", 0.6667, 0.3333, 0.5471], ["N", 0.8333, 0.6667, 0.5471], ["N", 0.8333, 0.1667, 0.5471], ["Ga", 0.0, 0.5, 0.504], ["Ga", 0.1667, 0.8333, 0.504], ["Ga", 0.0, 0.0, 0.504], ["Ga", 0.1667, 0.3333, 0.504], ["Ga", 0.3333, 0.6667, 0.504], ["Ga", 0.3333, 0.1667, 0.504], ["Ga", 0.5, 0.5, 0.504], ["Ga", 0.6667, 0.8333, 0.504], ["Ga", 0.5, 0.0, 0.504], ["Ga", 0.6667, 0.3333, 0.504], ["Ga", 0.8333, 0.6667, 0.504], ["Ga", 0.8333, 0.1667, 0.504], ["N", 0.1667, 0.6667, 0.4899], ["N", 0.3333, 1.0, 0.4899], ["N", 0.1667, 0.1667, 0.4899], ["N", 0.3333, 0.5, 0.4899], ["N", 0.5, 0.8333, 0.4899], ["N", 0.5, 0.3333, 0.4899], ["N", 0.6667, 0.6667, 0.4899], ["N", 0.8333, 1.0, 0.4899], ["N", 0.6667, 0.1667, 0.4899], ["N", 0.8333, 0.5, 0.4899], ["N", 0.0, 0.8333, 0.4899], ["N", 1.0, 0.3333, 0.4899], ["Ga", 0.1667, 0.6667, 0.4468], ["Ga", 0.3333, 1.0, 0.4468], ["Ga", 0.1667, 0.1667, 0.4468], ["Ga", 0.3333, 0.5, 0.4468], ["Ga", 0.5, 0.8333, 0.4468], ["Ga", 0.5, 0.3333, 0.4468], ["Ga", 0.6667, 0.6667, 0.4468], ["Ga", 0.8333, 1.0, 0.4468], ["Ga", 0.6667, 0.1667, 0.4468], ["Ga", 0.8333, 0.5, 0.4468], ["Ga", 0.0, 0.8333, 0.4468], ["Ga", 1.0, 0.3333, 0.4468], ["N", 0.0, 0.5, 0.4326], ["N", 0.1667, 0.8333, 0.4326], ["N", 0.0, 0.0, 0.4326], ["N", 0.1667, 0.3333, 0.4326], ["N", 0.3333, 0.6667, 0.4326], ["N", 0.3333, 0.1667, 0.4326], ["N", 0.5, 0.5, 0.4326], ["N", 0.6667, 0.8333, 0.4326], ["N", 0.5, 0.0, 0.4326], ["N", 0.6667, 0.3333, 0.4326], ["N", 0.8333, 0.6667, 0.4326], ["N", 0.8333, 0.1667, 0.4326], ["Ga", 0.0, 0.5, 0.3895], ["Ga", 0.1667, 0.8333, 0.3895], ["Ga", 0.0, 0.0, 0.3895], ["Ga", 0.1667, 0.3333, 0.3895], ["Ga", 0.3333, 0.6667, 0.3895], ["Ga", 0.3333, 0.1667, 0.3895], ["Ga", 0.5, 0.5, 0.3895], ["Ga", 0.6667, 0.8333, 0.3895], ["Ga", 0.5, 0.0, 0.3895], ["Ga", 0.6667, 0.3333, 0.3895], ["Ga", 0.8333, 0.6667, 0.3895], ["Ga", 0.8333, 0.1667, 0.3895], ["N", 0.1667, 0.6667, 0.3754], ["N", 0.3333, 1.0, 0.3754], ["N", 0.1667, 0.1667, 0.3754], ["N", 0.3333, 0.5, 0.3754], ["N", 0.5, 0.8333, 0.3754], ["N", 0.5, 0.3333, 0.3754], ["N", 0.6667, 0.6667, 0.3754], ["N", 0.8333, 1.0, 0.3754], ["N", 0.6667, 0.1667, 0.3754], ["N", 0.8333, 0.5, 0.3754], ["N", 0.0, 0.8333, 0.3754], ["N", 1.0, 0.3333, 0.3754], ["H", 0.3333, 1.0, 0.3529], ["H", 0.1667, 0.1667, 0.3529], ["H", 0.3333, 0.5, 0.3529], ["H", 0.5, 0.8333, 0.3529], ["H", 0.6667, 0.6667, 0.3529], ["H", 0.6667, 0.1667, 0.3529], ["H", 0.8333, 0.5, 0.3529], ["H", 0.0, 0.8333, 0.3529], ["H", 1.0, 0.3333, 0.3529], ["Ga", 0.0031, 0.5014, 0.9999], ["Ga", 0.174, 0.8504, 0.0], ["Ga", 0.0048, 0.0026, 0.0017], ["Ga", 0.1701, 0.3354, 0.0022], ["Ga", 0.3364, 0.6694, 0.9982], ["Ga", 0.3392, 0.1778, 0.9975], ["Ga", 0.5086, 0.5049, 0.001], ["Ga", 0.6699, 0.8332, 0.9995], ["Ga", 0.5033, 0.0002, 0.9982], ["Ga", 0.6698, 0.3327, 0.9992], ["Ga", 0.8396, 0.6656, 0.9987], ["Ga", 0.8364, 0.1681, 0.0012], ["N", 0.1693, 0.6739, 0.0123], ["N", 0.3434, 0.0116, 0.0133], ["N", 0.1708, 0.1693, 0.0149], ["N", 0.3386, 0.5049, 0.014], ["N", 0.5035, 0.8342, 0.0132], ["N", 0.5071, 0.3372, 0.0139], ["N", 0.6767, 0.6718, 0.014], ["N", 0.8352, 0.0007, 0.0142], ["N", 0.6687, 0.1663, 0.0137], ["N", 0.8363, 0.4993, 0.0137], ["N", 0.0013, 0.8335, 0.0143], ["N", 0.0023, 0.3362, 0.0146], ["Ga", 0.1672, 0.6679, 0.0563], ["Ga", 0.3355, 0.0025, 0.0565], ["Ga", 0.1679, 0.167, 0.0575], ["Ga", 0.3345, 0.5015, 0.0571], ["Ga", 0.5005, 0.8336, 0.0565], ["Ga", 0.5007, 0.3332, 0.0568], ["Ga", 0.6686, 0.6678, 0.057], ["Ga", 0.8331, 0.9997, 0.0572], ["Ga", 0.6663, 0.1664, 0.0568], ["Ga", 0.8333, 0.4998, 0.0569], ["Ga", 0.9996, 0.8325, 0.0572], ["Ga", 0.0, 0.3338, 0.0576], ["N", 0.0, 0.5, 0.0714], ["N", 0.1667, 0.8333, 0.0714], ["N", 0.0, 0.0, 0.0714], ["N", 0.1667, 0.3333, 0.0714], ["N", 0.3333, 0.6667, 0.0714], ["N", 0.3333, 0.1667, 0.0714], ["N", 0.5, 0.5, 0.0714], ["N", 0.6667, 0.8333, 0.0714], ["N", 0.5, 0.0, 0.0714], ["N", 0.6667, 0.3333, 0.0714], ["N", 0.8333, 0.6667, 0.0714], ["N", 0.8333, 0.1667, 0.0714], ["Ga", 0.0, 0.5, 0.1145], ["Ga", 0.1667, 0.8333, 0.1145], ["Ga", 0.0, 0.0, 0.1145], ["Ga", 0.1667, 0.3333, 0.1145], ["Ga", 0.3333, 0.6667, 0.1145], ["Ga", 0.3333, 0.1667, 0.1145], ["Ga", 0.5, 0.5, 0.1145], ["Ga", 0.6667, 0.8333, 0.1145], ["Ga", 0.5, 0.0, 0.1145], ["Ga", 0.6667, 0.3333, 0.1145], ["Ga", 0.8333, 0.6667, 0.1145], ["Ga", 0.8333, 0.1667, 0.1145], ["N", 0.1667, 0.6667, 0.1286], ["N", 0.3333, 1.0, 0.1286], ["N", 0.1667, 0.1667, 0.1286], ["N", 0.3333, 0.5, 0.1286], ["N", 0.5, 0.8333, 0.1286], ["N", 0.5, 0.3333, 0.1286], ["N", 0.6667, 0.6667, 0.1286], ["N", 0.8333, 1.0, 0.1286], ["N", 0.6667, 0.1667, 0.1286], ["N", 0.8333, 0.5, 0.1286], ["N", 0.0, 0.8333, 0.1286], ["N", 1.0, 0.3333, 0.1286], ["Ga", 0.1667, 0.6667, 0.1718], ["Ga", 0.3333, 1.0, 0.1718], ["Ga", 0.1667, 0.1667, 0.1718], ["Ga", 0.3333, 0.5, 0.1718], ["Ga", 0.5, 0.8333, 0.1718], ["Ga", 0.5, 0.3333, 0.1718], ["Ga", 0.6667, 0.6667, 0.1718], ["Ga", 0.8333, 1.0, 0.1718], ["Ga", 0.6667, 0.1667, 0.1718], ["Ga", 0.8333, 0.5, 0.1718], ["Ga", 0.0, 0.8333, 0.1718], ["Ga", 1.0, 0.3333, 0.1718], ["N", 0.0, 0.5, 0.1859], ["N", 0.1667, 0.8333, 0.1859], ["N", 0.0, 0.0, 0.1859], ["N", 0.1667, 0.3333, 0.1859], ["N", 0.3333, 0.6667, 0.1859], ["N", 0.3333, 0.1667, 0.1859], ["N", 0.5, 0.5, 0.1859], ["N", 0.6667, 0.8333, 0.1859], ["N", 0.5, 0.0, 0.1859], ["N", 0.6667, 0.3333, 0.1859], ["N", 0.8333, 0.6667, 0.1859], ["N", 0.8333, 0.1667, 0.1859], ["Ga", 0.0, 0.5, 0.229], ["Ga", 0.1667, 0.8333, 0.229], ["Ga", 0.0, 0.0, 0.229], ["Ga", 0.1667, 0.3333, 0.229], ["Ga", 0.3333, 0.6667, 0.229], ["Ga", 0.3333, 0.1667, 0.229], ["Ga", 0.5, 0.5, 0.229], ["Ga", 0.6667, 0.8333, 0.229], ["Ga", 0.5, 0.0, 0.229], ["Ga", 0.6667, 0.3333, 0.229], ["Ga", 0.8333, 0.6667, 0.229], ["Ga", 0.8333, 0.1667, 0.229], ["N", 0.1667, 0.6667, 0.2431], ["N", 0.3333, 1.0, 0.2431], ["N", 0.1667, 0.1667, 0.2431], ["N", 0.3333, 0.5, 0.2431], ["N", 0.5, 0.8333, 0.2431], ["N", 0.5, 0.3333, 0.2431], ["N", 0.6667, 0.6667, 0.2431], ["N", 0.8333, 1.0, 0.2431], ["N", 0.6667, 0.1667, 0.2431], ["N", 0.8333, 0.5, 0.2431], ["N", 0.0, 0.8333, 0.2431], ["N", 1.0, 0.3333, 0.2431], ["H", 0.3333, 1.0, 0.2656], ["H", 0.1667, 0.1667, 0.2656], ["H", 0.3333, 0.5, 0.2656], ["H", 0.5, 0.8333, 0.2656], ["H", 0.6667, 0.6667, 0.2656], ["H", 0.6667, 0.1667, 0.2656], ["H", 0.8333, 0.5, 0.2656], ["H", 0.0, 0.8333, 0.2656], ["H", 1.0, 0.3333, 0.2656], ["Hf", 0.6099, 0.4672, 0.6856], ["Ho", 0.2926, 0.4749, 0.6884], ["Ho", 0.2364, 0.516, 0.8034], ["O", 0.0077, 0.5262, 0.6601], ["Hf", 0.8297, 0.4817, 0.9294], ["O", 0.2453, 0.7432, 0.7086], ["Ho", 0.4819, 0.4327, 0.8082], ["Ho", 0.7717, 0.9681, 0.8661], ["Hf", 0.5275, 0.611, 0.7449], ["O", 0.4176, 0.2314, 0.7855], ["O", 0.0043, 0.0034, 0.9613], ["O", 0.0147, 0.4395, 0.8491], ["O", 0.0046, 0.9959, 0.663], ["O", 0.9452, 0.5325, 0.7244], ["O", 0.8388, 0.3154, 0.9132], ["O", 0.8291, 0.1545, 0.7659], ["Ho", 0.6043, 0.1644, 0.6933], ["O", 0.162, 0.4506, 0.9056], ["O", 0.2995, 0.767, 0.9019], ["O", 0.3298, 0.6852, 0.9579], ["O", 0.2909, 0.5511, 0.8549], ["O", 0.8628, 0.9573, 0.7245], ["O", 0.477, 0.4849, 0.6587], ["O", 0.4341, 0.4245, 0.7146], ["Ho", 0.7834, 0.5329, 0.7515], ["O", 0.6084, 0.3374, 0.7202], ["Ho", 0.1024, 0.7542, 0.8015], ["O", 0.0228, 0.8271, 0.7085], ["Ho", 0.9727, 0.781, 0.8688], ["O", 0.4945, 0.4619, 0.8569], ["O", 0.9868, 0.125, 0.8468], ["O", 0.6982, 0.6284, 0.7173], ["O", 0.1633, 0.3494, 0.962], ["Ho", 0.4647, 0.8156, 0.6791], ["Ho", 0.3544, 0.9466, 0.8687], ["O", 0.5166, 0.1407, 0.899], ["Hf", 0.6493, 0.1544, 0.9304], ["O", 0.703, 0.0185, 0.9119], ["Ho", 0.001, 0.1743, 0.6958], ["O", 0.0146, 0.1637, 0.9129], ["O", 0.1849, 0.8931, 0.9601], ["Hf", 0.512, 0.6515, 0.8616], ["O", 0.6199, 0.8106, 0.7629], ["Hf", 0.0583, 0.6628, 0.6918], ["O", 0.3153, 0.6338, 0.6564], ["O", 0.7366, 0.756, 0.8547], ["O", 0.7553, 0.3683, 0.7815], ["Hf", 0.5102, 0.3026, 0.8736], ["O", 0.6828, 0.833, 0.9575], ["O", 0.8012, 0.1672, 0.7075], ["Hf", 0.1501, 0.5932, 0.8739], ["Hf", 0.1982, 0.0084, 0.6842], ["Hf", 0.0259, 0.9369, 0.7484], ["O", 0.315, 0.2699, 0.8977], ["Hf", 0.521, 0.8534, 0.8013], ["O", 0.7856, 0.2133, 0.8239], ["Ho", 0.1817, 0.0597, 0.9295], ["O", 0.1603, 0.8377, 0.6595], ["O", 0.3723, 0.4824, 0.7715], ["O", 0.8451, 0.1647, 0.9598], ["O", 0.0622, 0.3239, 0.7891], ["O", 0.0028, 0.4962, 0.9576], ["Hf", 0.9114, 0.1481, 0.8061], ["O", 0.6453, 0.3323, 0.6603], ["Ho", 0.3486, 0.4138, 0.9344], ["Ho", 0.8056, 0.7803, 0.8064], ["O", 0.3341, 0.2184, 0.9585], ["O", 0.2571, 0.3182, 0.824], ["Ho", 0.5736, 0.1717, 0.806], ["O", 0.4497, 0.6706, 0.7131], ["Ho", 0.1618, 0.7163, 0.9385], ["O", 0.9299, 0.7505, 0.7697], ["O", 0.5519, 0.0093, 0.7715], ["O", 0.3155, 0.7471, 0.7851], ["Ho", 0.2034, 0.1049, 0.812], ["O", 0.154, 0.1107, 0.7193], ["O", 0.5285, 0.5248, 0.9613], ["O", 0.1118, 0.3644, 0.7192], ["O", 0.163, 0.9281, 0.8932], ["O", 0.6723, 0.4698, 0.9059], ["O", 0.0467, 0.8967, 0.8284], ["O", 0.89, 0.6262, 0.8291], ["O", 0.1328, 0.3049, 0.6597], ["Ho", 0.686, 0.6586, 0.9299], ["O", 0.3737, 0.1425, 0.8466], ["Ho", 0.3507, 0.8896, 0.7442], ["O", 0.4927, 0.6192, 0.9084], ["Hf", 0.8548, 0.9989, 0.9361], ["O", 0.5424, 0.8401, 0.8734], ["O", 0.4769, 0.9676, 0.8284], ["Ho", 0.3797, 0.2366, 0.7382], ["O", 0.8429, 0.637, 0.9574], ["O", 0.5218, 0.9983, 0.9573], ["O", 0.5138, 0.0136, 0.6575], ["O", 0.6877, 0.3203, 0.9583], ["O", 0.3668, 0.0613, 0.7125], ["Hf", 0.7093, 0.0025, 0.7403], ["Ho", 0.8212, 0.8127, 0.6864], ["O", 0.5408, 0.96, 0.7162], ["Ho", 0.9673, 0.3701, 0.7508], ["O", 0.9972, 0.6152, 0.902], ["Hf", 0.0135, 0.3286, 0.934], ["O", 0.6512, 0.5836, 0.7797], ["O", 0.9922, 0.0255, 0.7841], ["O", 0.6664, 0.8378, 0.6608], ["O", 0.1764, 0.7515, 0.848], ["O", 0.6464, 0.3481, 0.8392], ["O", 0.0301, 0.5377, 0.7907], ["O", 0.7351, 0.9416, 0.8163], ["O", 0.2038, 0.9551, 0.7691], ["Hf", 0.8623, 0.4321, 0.8214], ["O", 0.7912, 0.6305, 0.6615], ["Ho", 0.4935, 0.8118, 0.9241], ["Ho", 0.168, 0.3052, 0.8677], ["O", 0.492, 0.6635, 0.817], ["O", 0.3171, 0.1568, 0.658], ["O", 0.8487, 0.8627, 0.906]]}, "definitions": "The barrier for holes is the channel's valence edge less the insulator's, and that for electrons is the insulator's conduction edge less the channel's. By our own rule, the glass's valence edge passes over one filled level for every 20 anions, which in oxides usually puts it 0.2 to 0.7 eV under the highest, and with nitrogen can put it further. Its conduction edge passes over up to as many empty levels that are spread over fewer than ten atoms.", "run_times": ["r²SCAN and HSE06 on the channel's crystal in our DFT code (4 atoms): 11 s on 16 vCPUs (Intel Xeon).", "melt, quench and vibrations of the glass with PET-MAD, 6 runs (100 atoms): 1,640 to 2,567 s each on 4 vCPUs (AMD EPYC).", "r²SCAN relaxation of the glass in our DFT code, 6 runs (100 atoms): 196 to 1,130 s each on 16 vCPUs (Intel Xeon).", "levels of the glass in our DFT code, once with HSE06 and twice with dielectric-dependent PBE0, 6 runs (100 atoms): 489 to 712 s each on 16 vCPUs (AMD EPYC, Intel Xeon).", "melt and quench of the insulator on the channel with PET-MAD, 10 runs (285 atoms): 786 to 1,831 s each on 16 vCPUs (AMD EPYC, Intel Xeon).", "r²SCAN relaxation of the stack in our DFT code, 10 runs (375 atoms): 547 to 1,899 s each on 16 vCPUs (AMD EPYC, Intel Xeon)."]}